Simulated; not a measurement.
{"title": "Si₂H₆(g) → SiH₃* + SiH₃*, at the two atoms of one dimer (bare Si and bare Sb) on otherwise H-covered Si(001)-2×1", "sort": "dissociative adsorption", "process": "epitaxy on Si from the vapour, or its doping, pretreatment or contamination", "equation": "Si₂H₆(g) → SiH₃* + SiH₃*", "surface": "H-covered Si(001)-2×1: rows of dimers, eight to a cell. Each dangling bond bears H, except at the reacting site. The site is the two atoms of one dimer (Si and Sb), which are bare. What it costs to uncover a site isn't counted. In the equation, * marks a group on the surface.", "molecules": ["disilane"], "series": [{"series": "dissociative adsorption, as the site's atoms change (reaction: Si₂H₆(g) → SiH₃* + SiH₃*; crystal: Si; face: (001)-2×1; cover of the other sites: H; site: the two atoms of one dimer)", "what_changes": "the site's atoms", "here": "at the two atoms of one dimer (bare Si and bare Sb)"}, {"series": "dissociative adsorption, as the reaction changes (crystal: Si; face: (001)-2×1; cover of the other sites: H; at the two atoms of one dimer (bare Si and bare Sb))", "what_changes": "the reaction", "here": "Si₂H₆(g) → SiH₃* + SiH₃*"}], "method": {"slab": "The slab has 7 atomic layers, and was built at the bulk's r²SCAN+rVV10 lattice constants. Its lowest two layers are held, as is the underside's ending of H. The top's reconstruction and cover were chosen, and weren't tested against others. For this record DFT relaxed all but the 64 held atoms of the slab's 158 (Si₁₁₁SbH₄₆), in a periodic cell of 15.37 by 15.37 Å at 90° (2.36 nm²) that is 27.5 Å high.", "dft": "Plane-wave PAW DFT in our DFT code, with a cutoff of 510 eV (around which the plane waves fade out), the single k-point (0.25, 0.25), Gaussian smearing of 0.02 eV and a dipole correction. Each gas is one molecule in a box, at the same cutoff. Structures were converged on r²SCAN+rVV10's own forces, to 0.03 eV/Å unless a doubt says otherwise, by our optimiser, in which a learned potential only chooses the next point. Each energy is then a single point with a search for lower electronic states, magnetic ones included. The values in HSE06-D3(BJ), rev-vdW-DF2 and RPBE are such single points on r²SCAN+rVV10's structures, and not those methods' own minima or saddles. RPBE has no dispersion term, so can put a state that dispersion binds, as it does a large adsorbed molecule, far too high.", "search": "Paths were searched with the potential PET-MAD (PET-MAD-S 1.6, learned from r²SCAN without spin), with D3(BJ) added. From 2 choices of reacting atoms it relaxed 105 poses with the bonds half made, tried to climb from 22 of them to saddles, and drove the bonds from 26 other starts, and found 1 path. The choices were of these sorts: SiH₃ goes to the Si atom and SiH₃ to the Sb atom; SiH₃ goes to the Sb atom and SiH₃ to the Si atom. One of the lowest paths was then tried in DFT. Each saddle has a negative curvature in DFT, and was followed down on both sides. A lower path, or another reaction altogether, may exist. Any barrier between the gas and the path's start wasn't searched for in DFT.", "clusters": "A value “on a cluster” is the slab's in HSE06-D3(BJ), plus the named method's less HSE06-D3(BJ)'s on H18SbSi10, which is cut from each structure around the reacting atoms, with H on its 12 cut bonds. A gas is its own cluster. Those runs are our DFT code's, all-electron and scalar-relativistic, with the functionals in x2c-TZVPPall with added diffuse functions, and with no counterpoise correction. CCSD(T) is on restricted Hartree–Fock orbitals, with a frozen core and frozen natural orbitals, in x2c-TZVPPall, and MP2 adds the step to x2c-QZVPPall with diffuse functions, without extrapolating. Whatever the cluster leaves out, such as most of a molecule's binding by dispersion, stays the hybrid's. As a test of the cut, the change from r²SCAN+rVV10 to HSE06-D3(BJ) in the barrier differs by 0.04 eV between cluster and slab, or 5% of that value.", "zero_point_terms": "They are harmonic, from the vibrations of 16 atoms at and around the reacting bonds, with all the others held. Each is for r²SCAN+rVV10's own states, and needn't suit a method whose value is between others.", "warnings": "The optimiser's points go through the program's interface for dynamics, which can warn of a trajectory's energy whenever the search jumps to an unrelated structure. A real change of electronic state at a given structure shows against its single point, and is then listed as a doubt."}, "known_errors": ["This sort of step missed our check against measurements. Against 3 measured activation energies of hydrides' and HCl's sticking on Si(001) and Ge(001), with zero-point terms added and the lowest of our mechanisms for each, r²SCAN+rVV10 was off by 0.33 eV on average (98% of their mean size), and too low in each. On the same structures the error was 0.26 eV (77%) in HSE06-D3(BJ), 0.21 eV (62%) in rev-vdW-DF2, 0.19 eV (57%) in RPBE. An apparent activation energy of sticking is only a rough measure of the saddle's energy from the gas.", "In 94 random steps of this kind, a second search with two to four times the tries found a path more than 0.1 eV lower, or one with no barrier, in 6, where barriers averaged 1.0 eV. Six slower ones hadn't ended, and neither search can find a mechanism that wasn't among its routes.", "On our structures, mostly of non-metals, VASP's single points repeated 133 of r²SCAN+rVV10's barriers to 0.008 eV on average (1% of their mean size), and 159 reaction energies to 0.012 eV (1%). A finer k-mesh moved such values by under 0.01 eV on average (under 1%), and by 0.17 eV at most.", "Energies are electronic ones, extrapolated to no smearing, with no zero-point, thermal or entropy terms and no spin–orbit coupling. They hold for this slab and coverage, and the slab's size wasn't varied for this case."], "doubts": ["Some of these results are doubtful; see the notes after them."], "reacting_bonds": {"site_and_mechanism": "SiH₃ goes to the Sb atom and SiH₃ to the Si atom", "bonds_to_form": ["Si159–Sb12", "Si160–Si11"], "bonds_to_break": ["Si159–Si160"]}, "outcome": "One saddle was found on the path.", "values": [{"quantity": "barrier, with further reactions", "definition": "The energy of the saddle less that of the path's start. It isn't that of the equation as written, since other bonds have changed too (in the saddle, Sb12–Si39 and Sb12–Si43 parted; in the path's start, Sb12–Si39 and Sb12–Si43 parted).", "eV": {"r²SCAN+rVV10": 0.74, "CCSD(T) on a cluster": 1.0, "HSE06-D3(BJ)": 0.79, "rev-vdW-DF2": 0.77, "RPBE": 0.87, "ωB97M-V on a cluster": 0.93}, "agreement": "The slab's 3 methods with dispersion span 0.05 eV, or 7% of r²SCAN+rVV10's value.", "zero_point_term_to_add_eV": {"r²SCAN+rVV10": -0.09}}, {"quantity": "saddle's energy from the gas, with further reactions", "definition": "The energy of the saddle less that of the reactants apart. It's negative where the saddle lies below the gas's level. It isn't that of the equation as written, since other bonds have changed too (in the saddle, Sb12–Si39 and Sb12–Si43 parted; in the surface before the step, Sb12–Si39 and Sb12–Si43 parted).", "eV": {"r²SCAN+rVV10": 0.48, "CCSD(T) on a cluster": 0.67, "HSE06-D3(BJ)": 0.38, "rev-vdW-DF2": 0.49, "RPBE": 1.03, "ωB97M-V on a cluster": 0.59}, "agreement": "The slab's 3 methods with dispersion agree on the sign, and span 0.11 eV, or 23% of r²SCAN+rVV10's value. RPBE, without dispersion, has the same sign as r²SCAN+rVV10.", "zero_point_term_to_add_eV": {"r²SCAN+rVV10": -0.07}}, {"quantity": "reverse barrier, with further reactions", "definition": "The energy of the saddle less that of the path's end. It isn't that of the equation as written, since other bonds have changed too (in the saddle, Sb12–Si39 and Sb12–Si43 parted; in the path's end, Sb12–Si39 and Sb12–Si43 parted).", "eV": {"r²SCAN+rVV10": 0.87, "CCSD(T) on a cluster": 1.02, "HSE06-D3(BJ)": 0.93, "rev-vdW-DF2": 0.88, "RPBE": 0.78, "ωB97M-V on a cluster": 0.96}, "agreement": "The slab's 3 methods with dispersion span 0.06 eV, or 7% of r²SCAN+rVV10's value.", "zero_point_term_to_add_eV": {"r²SCAN+rVV10": -0.08}}, {"quantity": "largest rise, with further reactions", "definition": "Each method's own largest rise from one state to a later one, between the reactants and the products, among the states that it calculated. In r²SCAN+rVV10 it's from the path's start to the saddle. It isn't that of the equation as written, since other bonds have changed too (in the saddle, Sb12–Si39 and Sb12–Si43 parted; in the path's start, Sb12–Si39 and Sb12–Si43 parted).", "eV": {"r²SCAN+rVV10": 0.74, "CCSD(T) on a cluster": 1.0, "HSE06-D3(BJ)": 0.79, "rev-vdW-DF2": 0.77, "RPBE": 1.03, "ωB97M-V on a cluster": 0.93}, "agreement": "The slab's 3 methods with dispersion span 0.05 eV, or 7% of r²SCAN+rVV10's value.", "zero_point_term_to_add_eV": {"r²SCAN+rVV10": -0.09}}, {"quantity": "reaction energy, with further reactions", "definition": "The energy of the path's end less that of the reactants apart. It's negative where the step releases energy. The product is the minimum in which this path ends, and may not be the lowest. It isn't that of the equation as written, since other bonds have changed too (in the path's end, Sb12–Si39 and Sb12–Si43 parted; in the surface before the step, Sb12–Si39 and Sb12–Si43 parted).", "eV": {"r²SCAN+rVV10": -0.39, "CCSD(T) on a cluster": -0.35, "HSE06-D3(BJ)": -0.54, "rev-vdW-DF2": -0.39, "RPBE": 0.25, "ωB97M-V on a cluster": -0.37}, "agreement": "The slab's 3 methods with dispersion agree on the sign, and span 0.15 eV, or 38% of r²SCAN+rVV10's value. RPBE, without dispersion, has the opposite sign to r²SCAN+rVV10.", "zero_point_term_to_add_eV": {"r²SCAN+rVV10": 0.01}}], "notes": ["No rate is given, since the barrier or the vibrations that were calculated don't support one."], "states": {"about": "All of these are r²SCAN+rVV10's, unless a key names another method. An atom's number is its place in the cell, and a bonded neighbour is any atom within about 1.3 times the sum of the covalent radii, which at a saddle can be a mere contact. Energies count from the surface before the step, with any arriving gas far away. An imaginary wavenumber is from DFT's curvature along a direction that the optimiser's model gave, so its size is a lower limit. Stiff vibrations are the harmonic ones above 1300 cm⁻¹, of the atoms around the reacting bonds alone. Bader's charges are left out where their basins were doubtful, and on a slab with covalent bonds between like atoms, where their signs can mislead. Löwdin's are on another scale, and are too positive by the electrons that their orbitals miss, as their mean shows. Atoms' moments are Hirshfeld's. A slab's gap and edges are those of the whole thin slab at its k-points, surface states and underside included, so they aren't the material's own. Those points omit Γ, so they can overstate even the slab's gap, and serve only to compare states. Where a molecule has no bound empty level, its LUMO is a state of its box. The dipole is the whole cell's, and is positive where its positive end is on top.", "in_order": [{"state": "the surface before the step", "is": "a minimum", "bonded_neighbours_Å": {"Si11": "Si27 2.34, Si23 2.34, Sb12 2.66", "Sb12": "Si24 2.61, Si28 2.61, Si11 2.66"}, "loewdin_charges_e": {"Si11": 0.02, "Sb12": 0.1, "mean of all atoms": 0.04}, "moments_muB": {"cell": 1.0, "Si11": 0.61}, "gap_eV": {"r²SCAN+rVV10": 1.26, "HSE06-D3(BJ)": 1.57}, "band_edges_from_the_vacuum_eV": {"r²SCAN+rVV10": {"highest_filled": -5.11, "lowest_empty": -3.85}, "HSE06-D3(BJ)": {"highest_filled": -5.28, "lowest_empty": -3.71}}, "dipole_e_Å": 0.17}, {"state": "the arriving gas", "is": "a molecule of Si₂H₆", "lengths_Å": {"Si159–Si160": 2.34}, "stiff_vibrations_per_cm": [2209, 2214, 2215, 2216, 2224, 2225], "bonded_neighbours_Å": {"Si159": "H164 1.48, H165 1.48, H166 1.48, Si160 2.34", "Si160": "H163 1.48, H162 1.48, H161 1.48, Si159 2.34"}, "loewdin_charges_e": {"Si159": 0.4, "Si160": 0.4, "mean of all atoms": 0.05}, "homo_lumo_gap_eV": {"r²SCAN+rVV10": 7.19, "HSE06-D3(BJ)": 7.45}}, {"state": "the path's start", "is": "a minimum", "energy_eV": -0.26, "lengths_Å": {"Si159–Sb12": 7.5, "Si160–Si11": 3.52, "Si159–Si160": 2.34}, "stiff_vibrations_per_cm": [2193, 2198, 2203, 2210, 2218, 2221], "bonded_neighbours_Å": {"Si11": "Si23 2.34, Si27 2.34, Sb12 2.65", "Sb12": "Si28 2.61, Si24 2.61, Si11 2.65", "Si159": "H166 1.48, H164 1.49, H165 1.49, Si160 2.34", "Si160": "H163 1.49, H162 1.49, H161 1.49, Si159 2.34"}, "loewdin_charges_e": {"Si11": 0.03, "Sb12": 0.1, "Si159": 0.4, "Si160": 0.35, "mean of all atoms": 0.04}, "moments_muB": {"cell": 1.0, "Si11": 0.54}, "gap_eV": {"r²SCAN+rVV10": 1.2, "HSE06-D3(BJ)": 1.5}, "dipole_e_Å": 0.18}, {"state": "the saddle", "is": "a saddle", "energy_eV": 0.48, "lengths_Å": {"Si159–Sb12": 4.2, "Si160–Si11": 2.34, "Si159–Si160": 2.5}, "angles_deg": {"Si160–Si159–Sb12": 67, "Si159–Si160–Si11": 114}, "imaginary_wavenumber_per_cm": 167, "stiff_vibrations_per_cm": [1694, 1803, 2128, 2199, 2224, 2228], "bonded_neighbours_Å": {"Si11": "Si160 2.34, Si23 2.35, Si27 2.35, Sb12 2.67", "Sb12": "Si28 2.60, Si24 2.61, Si11 2.67", "Si159": "H165 1.48, H166 1.48, H164 1.48, Si160 2.50", "Si160": "H161 1.50, H163 1.54, H162 1.56, Si11 2.34, Si159 2.50"}, "loewdin_charges_e": {"Si11": 0.03, "Sb12": 0.08, "Si159": 0.47, "Si160": 0.26, "mean of all atoms": 0.04}, "moments_muB": {"cell": 1.0, "Si159": 0.31, "H162": 0.19, "Si160": 0.17, "H163": 0.17}, "gap_eV": {"r²SCAN+rVV10": 1.42, "HSE06-D3(BJ)": 1.9}, "dipole_e_Å": 0.24}, {"state": "the path's end", "is": "a minimum", "energy_eV": -0.39, "lengths_Å": {"Si159–Sb12": 2.69, "Si160–Si11": 2.34, "Si159–Si160": 3.97}, "stiff_vibrations_per_cm": [2182, 2199, 2208, 2210, 2215, 2220], "bonded_neighbours_Å": {"Si11": "Si160 2.34, Si27 2.35, Si23 2.36, Sb12 2.64", "Sb12": "Si28 2.61, Si11 2.64, Si159 2.69, Si24 2.83", "Si159": "H165 1.48, H164 1.48, H166 1.49, Sb12 2.69", "Si160": "H163 1.49, H162 1.49, H161 1.49, Si11 2.34"}, "loewdin_charges_e": {"Si11": 0.01, "Sb12": 0.17, "Si159": 0.34, "Si160": 0.39, "mean of all atoms": 0.04}, "moments_muB": {"cell": 1.0, "Si24": 0.28, "Si159": 0.21, "Sb12": 0.16}, "gap_eV": {"r²SCAN+rVV10": 0.71, "HSE06-D3(BJ)": 0.95}, "dipole_e_Å": 0.21}]}, "structures": {"about": "Positions in Å of the reacting groups and the atoms that hold them, with the vacuum along +z. The slab is periodic in its plane, so two bonded atoms may be printed a cell apart. The minima and saddles are r²SCAN+rVV10's.", "the path's start": "Si11 8.38 7.69 14.95; Sb12 10.98 7.69 15.43; Si23 7.79 5.75 13.77; Si24 11.42 5.74 13.75; Si27 7.79 9.62 13.77; Si28 11.42 9.63 13.75; Si159 4.68 7.62 19.50; Si160 6.18 7.62 17.70; H161 5.96 6.43 16.83; H162 6.00 8.86 16.89; H163 7.57 7.59 18.23; H164 4.88 6.39 20.32; H165 4.94 8.80 20.37; H166 3.27 7.66 19.04", "the saddle": "Si11 8.32 7.68 15.00; Sb12 10.96 7.69 15.43; Si23 7.80 5.76 13.76; Si24 11.42 5.74 13.75; Si27 7.80 9.61 13.77; Si28 11.42 9.63 13.75; Si159 8.82 8.79 18.87; Si160 7.42 7.62 17.16; H161 6.06 7.01 17.30; H162 6.93 9.09 17.29; H163 8.23 6.42 17.72; H164 9.97 7.97 19.35; H165 9.30 10.05 18.25; H166 7.89 9.08 19.99", "the path's end": "Si11 8.23 7.71 15.04; Sb12 10.83 7.78 15.52; Si23 7.82 5.77 13.76; Si24 11.46 5.69 13.71; Si27 7.77 9.63 13.78; Si28 11.40 9.66 13.80; Si159 10.68 9.15 17.82; Si160 7.12 7.54 17.10; H161 5.91 6.70 16.92; H162 6.71 8.87 17.61; H163 8.00 6.89 18.10; H164 10.44 8.08 18.82; H165 12.02 9.74 18.06; H166 9.63 10.20 17.99"}, "notes_on_the_results": {"doubts": ["As the surface before the step was relaxed, Sb12–Si39 and Sb12–Si43 parted, so it may differ from its description."]}, "run_times": ["relaxations with the learned potential PET-MAD and D3(BJ) (158 atoms): 91 s on 8 vCPUs (AMD EPYC).", "search for the step's paths with the learned potential PET-MAD and D3(BJ) (166 atoms): 8,280 s on 16 vCPUs (AMD EPYC).", "r²SCAN+rVV10 relaxation in our DFT code, with the learned potential PET-MAD choosing the steps, 4 runs (158 to 166 atoms): 288 to 665 s each on 16 vCPUs (AMD EPYC, Intel Xeon).", "r²SCAN+rVV10 single point in our DFT code, with a search for lower electronic states, 7 runs (158 to 166 atoms): 178 to 453 s each on 16 vCPUs (AMD EPYC).", "r²SCAN+rVV10 relaxation of a molecule in our DFT code, with the learned potential PET-MAD choosing the steps (8 atoms): 16 s on 8 vCPUs (AMD EPYC).", "r²SCAN+rVV10 single point of a molecule in our DFT code, with a search for lower electronic states (8 atoms): 25 s on 8 vCPUs (AMD EPYC).", "r²SCAN+rVV10 search for saddles and their ends in our DFT code, with the learned potential PET-MAD choosing the steps (166 atoms): 3,792 s on 16 vCPUs (AMD EPYC).", "rev-vdW-DF2 single point of a molecule in our DFT code, with a search for lower electronic states (8 atoms): 11 s on 8 vCPUs (AMD EPYC).", "RPBE single point of a molecule in our DFT code, with a search for lower electronic states (8 atoms): 6 s on 8 vCPUs (AMD EPYC).", "HSE06-D3(BJ) single point of a molecule in our DFT code, with a search for lower electronic states (8 atoms): 13 s on 8 vCPUs (AMD EPYC).", "rev-vdW-DF2 single point in our DFT code, with a search for lower electronic states (158 atoms): 101 s on 16 vCPUs (AMD EPYC).", "RPBE single point in our DFT code, with a search for lower electronic states (158 atoms): 80 s on 16 vCPUs (AMD EPYC).", "HSE06-D3(BJ) single point in our DFT code, with a search for lower electronic states (158 atoms): 26 s on one H200.", "rev-vdW-DF2 single points on 3 structures in our DFT code, with a search for lower electronic states (166 atoms): 1,026 s on 16 vCPUs (Intel Xeon).", "RPBE single points on 3 structures in our DFT code, with a search for lower electronic states (166 atoms): 577 s on 16 vCPUs (AMD EPYC).", "HSE06-D3(BJ) single points on 3 structures in our DFT code, with a search for lower electronic states (166 atoms): 67 s on one H200.", "r²SCAN+rVV10 force constants by finite differences in our DFT code, 4 runs (158 to 166 atoms): 1,767 to 3,680 s each on 16 vCPUs (AMD EPYC).", "r²SCAN+rVV10 force constants by finite differences in our DFT code (8 atoms): 80 s on 8 vCPUs (AMD EPYC).", "search for the lowest product with the learned potential PET-MAD and D3(BJ) (166 atoms): 443 s on 16 vCPUs (AMD EPYC).", "single points of a molecule or a capped cluster in HSE06-D3(BJ), ωB97M-V, r²SCAN+rVV10, in a triple-zeta basis, in our DFT code, 5 runs (8 to 29 atoms): 5 to 122 s each on 8 vCPUs (AMD EPYC).", "CCSD(T) of a molecule or a capped cluster in a triple-zeta basis, with MP2 in a quadruple-zeta one, in our DFT code, 4 runs (21 to 29 atoms): 670 to 4,863 s each on 32 vCPUs (AMD EPYC, Intel Xeon).", "CCSD(T) of a molecule or a capped cluster in a triple-zeta basis, with MP2 in a quadruple-zeta one, in our DFT code (8 atoms): 6 s on 8 vCPUs (AMD EPYC)."]}